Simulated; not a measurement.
{"formula": "NaBiO3", "space_group": "R-3", "property": "the gap and the moments in a hybrid functional", "method": {"name": "a hybrid functional, starting from the crystal as relaxed in r²SCAN", "program": "dft", "settings": {"hybrid": "PBE0"}, "run_in": "PBE0", "as_run": ["The DFT code calculated the crystal as relaxed in r²SCAN, with no atom moved, in PBE0, which has 25% exact exchange at every range, with the rest of exchange and correlation from PBE."], "in_general": "Bands and any moments are made self-consistent in the hybrid from the ground state's magnetic order, with atoms held and without spin–orbit coupling. The less a crystal screens, the more exact exchange it needs. In our tests against 125 nonmagnetic solids' measured gaps, HSE06 was mostly nearer where PBE0 gave under 5 eV, which averaged 0.5 too wide. PBE0 was nearer above. Beyond 6.5 eV both fell short. The DFT code gives the levels and the moments, and our own scripts find the band edges among them."}, "notes": ["The DFT code calculated the crystal as relaxed in r²SCAN, with no atom moved, in PBE0, which has 25% exact exchange at every range, with the rest of exchange and correlation from PBE."], "values": {"band_gap_by_PBE0_in_eV": 3.36}, "structure": {"cell": {"a": 5.586, "c": 15.893}, "sites": [["Na", "6c", 0, 0, 0.1388], ["Bi", "6c", 0, 0, 0.3433], ["O", "18f", 0.0169, 0.3869, 0.9254]], "relaxed_in": "r²SCAN", "starting_structure": "a measured one from the Crystallography Open Database"}, "notes_on_the_results": {"notes": ["Band gap (PBE0): 3.36 eV, indirect, from a point near k = (0.21, 0.07, 0.71) to Γ. The least direct gap is 3.44 eV, at Γ. r²SCAN's own gap is 1.72 eV, from a point near k = (0.55, −0.37, 0.37) to Γ, and its least direct gap is 1.85 eV. Here k is in the reciprocal axes of the conventional cell."]}, "run_times": {"this_calculation": ["PBE0 single point with band energies (10 atoms, 4×4×4 k-mesh, bands at 2 k-points): 15 s on 16 vCPUs (AMD EPYC)."]}}